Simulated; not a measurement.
{"material": "amorphous Ti₀.₆Si₀.₄O₁.₇₁N₀.₁₉ on 4H-SiC", "family": "amorphous insulators on GaN and silicon carbide", "design": {"channel": "4H-SiC", "host": "Ti", "guest": "Si", "share": 0.4, "nitrogen": 0.1}, "what": "one cell of amorphous Ti₀.₆Si₀.₄O₁.₇₁N₀.₁₉", "formula": "Ti23N8O64Si15", "method": "Quenched from the melt with the learned potential PET-MAD, which also gave the vibrations, and relaxed with its cell in r²SCAN (our DFT code). The gap with vibrations is from one snapshot, so its difference from the gap at rest is noisy. A gap is at Γ. It passes over one filled level for every 20 anions, and up to as many empty ones that are spread over fewer than ten atoms. The optical permittivity is from r²SCAN in VASP.", "check_against_measurements": {"summary": "Barriers for holes were compared with 18 photoemission values from three groups, mostly of simple oxides on GaN. A change of insulator within one group's values was 0.63 eV off, against 1.03 eV for predicting no change, but among the metal oxides alone it was hardly better than predicting no change. Barriers for electrons failed the same check (1.6 eV off, no better than no change), and oxynitrides, the interface's own dipole and the other properties are unchecked.", "properties": {"barrier for holes": {"bar": "missed, with an error in a change of 0.63 eV, where 0.5 was allowed and predicting no change gives 1.03", "least_change_taken_as_resolved": "0.65 eV"}}, "failed": {"barrier for electrons": "an error in a change of 1.63 eV, against a bar of 0.50 and 1.60 for predicting no change"}}, "known_limit": "Against 12 measured cases on GaN and SiC, ten of this method's conduction edges were within about 0.8 eV, as often high as low. MgO's was about 3 eV too low, and that of an oxide of Al and Ti 1.5 eV too high. So a change in the barrier for electrons between insulators was no better than predicting none.", "caveats": ["By our own rule, a cell is partly crystallised if its cations' strongest Bragg peak is over half a perfect crystal's. Glassy ones have 0.15 to 0.4 of it, and some lie between.", "The hybrid's gaps of these glasses can miss those of real films by about 2 eV either way. Silica's is 9.9 eV against a measured 8.9 (Afanas'ev and Stesmans, 2000), and MgO's barriers on GaN are 2.3 eV for holes and 0.1 for electrons, against a measured 1.2 and 2.8 (Supardan and colleagues, 2019)."], "quench_ps": 13.8, "partly_crystallised": false, "density_g_cm3": 2.879, "optical_permittivity_zz": 3.698, "gap_ev": {"r2scan": 2.93, "hse06": 4.01, "dielectric_dependent_pbe0": 4.958, "dielectric_dependent_pbe0_with_vibrations": 4.768}, "cations": {"Si": {"anions_around": 4.0, "median_bond_angstrom": 1.637}, "Ti": {"anions_around": 5.13, "median_bond_angstrom": 1.882}}, "largest_force_left_ev_angstrom": 0.048, "structure_from_learned_potential": {"lattice_angstrom": [[11.559, 0.0, 0.0], [0.0, 11.559, 0.0], [0.0, 0.0, 11.559]], "sites_fractional": [["Si", 0.6738, 0.1106, 0.3559], ["O", 0.3169, 0.1855, 0.914], ["O", 0.1239, 0.3263, 0.8381], ["Si", 0.5501, 0.0386, 0.5817], ["O", 0.9478, 0.4464, 0.7327], ["O", 0.4481, 0.7715, 0.1897], ["O", 0.3553, 0.4781, 0.5088], ["Ti", 0.6794, 0.5824, 0.9738], ["O", 0.7746, 0.4131, 0.3338], ["O", 0.502, 0.6591, 0.5671], ["O", 0.3925, 0.5675, 0.1927], ["O", 0.0269, 0.2591, 0.6446], ["O", 0.5484, 0.5352, 0.7624], ["O", 0.8715, 0.3301, 0.9164], ["Ti", 0.5718, 0.6152, 0.2019], ["Si", 0.5002, 0.8233, 0.057], ["O", 0.0073, 0.558, 0.941], ["O", 0.5591, 0.348, 0.4592], ["Si", 0.7123, 0.9053, 0.7374], ["Ti", 0.9515, 0.6134, 0.8031], ["O", 0.5629, 0.6934, 0.0192], ["Si", 0.2621, 0.3833, 0.561], ["Ti", 0.1716, 0.2406, 0.9641], ["O", 0.1394, 0.8522, 0.8083], ["Ti", 0.015, 0.8258, 0.1793], ["O", 0.4734, 0.3586, 0.0921], ["O", 0.1956, 0.3138, 0.4581], ["O", 0.2152, 0.8699, 0.5485], ["O", 0.1302, 0.0846, 0.9712], ["Ti", 0.4773, 0.2459, 0.3707], ["Ti", 0.3451, 0.406, 0.1591], ["O", 0.7833, 0.5657, 0.8185], ["O", 0.598, 0.1198, 0.4753], ["O", 0.9176, 0.7539, 0.8432], ["Ti", 0.0965, 0.5955, 0.3079], ["Si", 0.2187, 0.0262, 0.2232], ["N", 0.1357, 0.6413, 0.4567], ["Ti", 0.3815, 0.1958, 0.7571], ["O", 0.0387, 0.8144, 0.3347], ["N", 0.9867, 0.2998, 0.3129], ["O", 0.0038, 0.2312, 0.0534], ["Ti", 0.1566, 0.305, 0.3079], ["Si", 0.8924, 0.3186, 0.0548], ["O", 0.9903, 0.0994, 0.4446], ["O", 0.4972, 0.1218, 0.6813], ["Si", 0.9288, 0.1642, 0.3343], ["Ti", 0.6767, 0.0322, 0.9835], ["Ti", 0.3023, 0.0088, 0.9617], ["Ti", 0.6239, 0.6328, 0.6605], ["O", 0.3123, 0.2846, 0.6473], ["Si", 0.1501, 0.6035, 0.6002], ["N", 0.9226, 0.4435, 0.1315], ["O", 0.6479, 0.5088, 0.1178], ["Ti", 0.6625, 0.4615, 0.4317], ["Ti", 0.1811, 0.8039, 0.4061], ["Si", 0.576, 0.4007, 0.7969], ["O", 0.6917, 0.9773, 0.3231], ["Ti", 0.7147, 0.8707, 0.21], ["O", 0.2081, 0.0841, 0.574], ["N", 0.1578, 0.4577, 0.6346], ["O", 0.1062, 0.9598, 0.1623], ["O", 0.3037, 0.0252, 0.7799], ["O", 0.9867, 0.9146, 0.9878], ["O", 0.0156, 0.6619, 0.1477], ["O", 0.8146, 0.632, 0.0345], ["O", 0.2247, 0.3349, 0.0843], ["N", 0.3977, 0.888, 0.9784], ["O", 0.646, 0.9615, 0.8484], ["O", 0.5706, 0.5501, 0.3423], ["O", 0.8688, 0.8613, 0.1762], ["O", 0.1749, 0.1522, 0.2705], ["O", 0.4672, 0.3194, 0.8094], ["Ti", 0.9801, 0.0632, 0.0664], ["O", 0.8277, 0.0645, 0.0063], ["O", 0.4489, 0.9527, 0.5354], ["Ti", 0.0571, 0.12, 0.5839], ["O", 0.7084, 0.5478, 0.5592], ["O", 0.846, 0.9373, 0.7528], ["O", 0.3623, 0.6905, 0.3966], ["O", 0.9329, 0.0884, 0.2174], ["O", 0.0525, 0.6541, 0.6854], ["O", 0.6818, 0.3492, 0.7153], ["O", 0.3775, 0.1456, 0.4298], ["O", 0.6749, 0.7256, 0.2438], ["O", 0.5861, 0.184, 0.2706], ["O", 0.0456, 0.0135, 0.7034], ["O", 0.1773, 0.4659, 0.2665], ["O", 0.7942, 0.1761, 0.3733], ["Si", 0.3501, 0.6889, 0.253], ["Ti", 0.3142, 0.0088, 0.4716], ["O", 0.3602, 0.3229, 0.2892], ["N", 0.6553, 0.4168, 0.9229], ["O", 0.7698, 0.2807, 0.1127], ["N", 0.6172, 0.9125, 0.0871], ["Si", 0.9051, 0.4203, 0.2809], ["O", 0.2148, 0.7177, 0.2409], ["Ti", 0.9816, 0.8966, 0.8335], ["Si", 0.9411, 0.5741, 0.0645], ["Ti", 0.6235, 0.3132, 0.0521], ["Si", 0.0682, 0.3724, 0.7168], ["N", 0.2609, 0.9394, 0.3354], ["O", 0.309, 0.0495, 0.1202], ["O", 0.2828, 0.6549, 0.621], ["O", 0.6615, 0.9677, 0.6226], ["Si", 0.3769, 0.6187, 0.5223], ["O", 0.6005, 0.1721, 0.99], ["O", 0.9569, 0.535, 0.3417], ["Ti", 0.1957, 0.9444, 0.6995], ["Ti", 0.8011, 0.4057, 0.8021], ["O", 0.6796, 0.7678, 0.7216]]}, "structure_after_r2scan": {"lattice_angstrom": [[11.789, -0.319, -0.218], [-0.319, 11.645, 0.128], [-0.218, 0.128, 11.183]], "sites_fractional": [["Si", 0.6681, 0.1231, 0.3578], ["O", 0.288, 0.1959, 0.8955], ["O", 0.1138, 0.3414, 0.8477], ["Si", 0.5502, 0.0509, 0.5906], ["O", 0.9551, 0.4477, 0.7146], ["O", 0.4486, 0.7659, 0.1911], ["O", 0.3612, 0.4645, 0.5061], ["Ti", 0.6657, 0.5747, 0.9784], ["O", 0.7749, 0.4121, 0.3355], ["O", 0.5244, 0.628, 0.5787], ["O", 0.3894, 0.5627, 0.1864], ["O", 0.0331, 0.2504, 0.65], ["O", 0.5794, 0.5524, 0.8003], ["O", 0.8729, 0.3357, 0.91], ["Ti", 0.5657, 0.6159, 0.2086], ["Si", 0.4985, 0.8116, 0.0553], ["O", 0.0009, 0.5693, 0.9357], ["O", 0.5694, 0.3498, 0.478], ["Si", 0.7171, 0.9143, 0.7373], ["Ti", 0.9675, 0.6203, 0.7854], ["O", 0.5586, 0.6886, 0.0229], ["Si", 0.2608, 0.3733, 0.5521], ["Ti", 0.1568, 0.235, 0.96], ["O", 0.1616, 0.8852, 0.8519], ["Ti", 0.9895, 0.8295, 0.171], ["O", 0.4727, 0.3517, 0.0786], ["O", 0.1939, 0.3043, 0.4442], ["O", 0.2226, 0.8641, 0.5564], ["O", 0.0731, 0.0924, 0.9455], ["Ti", 0.4848, 0.2558, 0.3782], ["Ti", 0.3537, 0.3992, 0.1483], ["O", 0.8024, 0.5718, 0.7849], ["O", 0.5915, 0.1319, 0.4754], ["O", 0.95, 0.7695, 0.8024], ["Ti", 0.0969, 0.5952, 0.305], ["Si", 0.2048, 0.0266, 0.2137], ["N", 0.1518, 0.6399, 0.4561], ["Ti", 0.3845, 0.2033, 0.7623], ["O", 0.0461, 0.8042, 0.3306], ["N", 0.98, 0.3012, 0.313], ["O", 0.9944, 0.2373, 0.0669], ["Ti", 0.1442, 0.3054, 0.2874], ["Si", 0.8884, 0.3213, 0.0545], ["O", 0.9877, 0.0971, 0.4446], ["O", 0.5028, 0.1325, 0.6902], ["Si", 0.9183, 0.167, 0.3385], ["Ti", 0.6653, 0.0256, 0.9809], ["Ti", 0.2903, 0.9631, 0.9423], ["Ti", 0.6571, 0.6311, 0.6678], ["O", 0.3091, 0.2753, 0.6438], ["Si", 0.1757, 0.5959, 0.6008], ["N", 0.9143, 0.4486, 0.1292], ["O", 0.6429, 0.5144, 0.1281], ["Ti", 0.6728, 0.463, 0.4374], ["Ti", 0.183, 0.803, 0.4019], ["Si", 0.5839, 0.409, 0.8077], ["O", 0.6737, 0.9906, 0.3265], ["Ti", 0.7014, 0.8745, 0.2276], ["O", 0.2092, 0.0775, 0.5742], ["N", 0.1658, 0.4486, 0.6266], ["O", 0.0791, 0.9699, 0.1694], ["O", 0.3172, 0.0219, 0.7763], ["O", 0.9616, 0.8962, 0.005], ["O", 0.0056, 0.6683, 0.1451], ["O", 0.8086, 0.6323, 0.0185], ["O", 0.2198, 0.3228, 0.0955], ["N", 0.3949, 0.8638, 0.9681], ["O", 0.6382, 0.9449, 0.8471], ["O", 0.5698, 0.536, 0.3461], ["O", 0.8507, 0.8578, 0.2025], ["O", 0.1735, 0.1542, 0.2553], ["O", 0.467, 0.3358, 0.8076], ["Ti", 0.9611, 0.0694, 0.0692], ["O", 0.8145, 0.0599, 0.0024], ["O", 0.4495, 0.9609, 0.542], ["Ti", 0.0635, 0.1172, 0.5835], ["O", 0.7325, 0.5607, 0.5531], ["O", 0.846, 0.9566, 0.7737], ["O", 0.3858, 0.6737, 0.3971], ["O", 0.9096, 0.0899, 0.2214], ["O", 0.0939, 0.647, 0.6964], ["O", 0.6758, 0.3697, 0.7107], ["O", 0.3774, 0.1535, 0.4301], ["O", 0.6611, 0.7301, 0.2676], ["O", 0.5895, 0.2039, 0.2668], ["O", 0.0496, 0.9965, 0.6944], ["O", 0.1656, 0.467, 0.2625], ["O", 0.792, 0.1796, 0.388], ["Si", 0.3525, 0.6788, 0.254], ["Ti", 0.3177, 0.0143, 0.4722], ["O", 0.378, 0.3365, 0.2914], ["N", 0.6654, 0.4081, 0.9368], ["O", 0.7703, 0.2718, 0.1127], ["N", 0.6114, 0.9082, 0.0904], ["Si", 0.9028, 0.4217, 0.2839], ["O", 0.2235, 0.7143, 0.2434], ["Ti", 0.9835, 0.9144, 0.8447], ["Si", 0.9307, 0.5789, 0.058], ["Ti", 0.6216, 0.2955, 0.0619], ["Si", 0.0696, 0.3728, 0.7122], ["N", 0.2578, 0.9462, 0.3319], ["O", 0.2769, 0.0297, 0.0934], ["O", 0.3096, 0.6405, 0.6237], ["O", 0.6661, 0.988, 0.6252], ["Si", 0.3974, 0.6015, 0.5254], ["O", 0.5912, 0.1628, 0.9865], ["O", 0.9603, 0.5342, 0.3486], ["Ti", 0.2, 0.9423, 0.6988], ["Ti", 0.8105, 0.4146, 0.7883], ["O", 0.7008, 0.7779, 0.7052]]}, "run_times": ["r²SCAN and HSE06 on the channel's crystal in our DFT code (8 atoms): 8 s on 16 vCPUs (Intel Xeon).", "melt, quench and vibrations of the glass with PET-MAD, 6 runs (110 atoms): 905 to 2,408 s each on 4 vCPUs (AMD EPYC, Intel Xeon).", "r²SCAN relaxation of the glass in our DFT code, 6 runs (110 atoms): 207 to 624 s each on 16 vCPUs (AMD EPYC, Intel Xeon).", "levels of the glass in our DFT code, once with HSE06 and twice with dielectric-dependent PBE0, 6 runs (110 atoms): 294 to 1,551 s each on 16 vCPUs (AMD EPYC, Intel Xeon).", "melt and quench of the insulator on the channel with PET-MAD, 10 runs (281 atoms): 583 to 1,686 s each on 16 vCPUs (AMD EPYC, Intel Xeon).", "r²SCAN relaxation of the stack in our DFT code, 10 runs (377 atoms): 145 to 398 s each on 16 vCPUs (AMD EPYC, Intel Xeon)."]}